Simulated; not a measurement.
{"subject": "A step of wet etching: the Si–N bond of Si(OH)₃–NHSiF₃, attacked in water by HF₂⁻, with 3 further water molecules", "context": "The cluster is a free molecule that stands for one site of silicon nitride, with no lattice to hold it. The etchant is met in buffered and dilute HF. Clusters and etchants are crossed systematically, so this needn't be a workable etch, and one step's rate isn't a film's etch rate.", "cluster_smiles": "O[Si:1](O)(O)[NH:2][Si](F)(F)F", "etchant_smiles": "[F-:3].F", "numbered_atoms": "1 is the centre, 2 leaves it, and 3 or an atom like it attacks. Protons on N, O, S and halogens are free to move, so the names are of the starting forms.", "total_charge": -1, "method": {"search": "A learned potential (OrbMol-v2), with a correction for the solvent that we fitted to DFT, searched at random for the complexes, intermediates and saddles, with protons passing directly or by way of the other molecules. It kept only paths on which the named etchant breaks the named bond, though a water may bind the centre too, and which leave the cluster's other bonds whole. So an attack by another of the molecules, on another bond or on a capping group may be faster. Most of that search ran on a quicker network that we taught to copy the potential, which then refined the lowest. All structures are closed shells, so no path by way of radicals, or of the solid's own electrons and holes, was searched.", "structures_and_vibrations": "B3LYP-D4 in PySCF, in a C-PCM continuum of water with SMD's radii (but at least 2 Å for metals), then converged the lowest candidates, followed each saddle downhill to both its ends by relaxations in short steps, and gave the vibrations, by differences of its forces. Its basis is def2-SVP on H to F, and def2-TZVP on heavier atoms without the main groups' f functions, with diffuse functions on N, chalcogens and halogens. Every structure, vibration and energy here is from DFT or beyond. ", "energies": "Final energies are single points by PySCF, in the def2-TZVPD basis with density fitting, in SMD's continuum of water at 25 °C, with SMD18's radii for Br and I and at least 2 Å for each metal. Elements past Kr have def2's scalar-relativistic core potentials, and there is no other relativity, no spin–orbit coupling and no counterpoise correction. The second continuum is C-PCM, with 1.2 times the van der Waals radii (1.32 Å for H, and at least 2.4 Å for metals) and no surface tensions. The values in a vacuum are on the same structures. There most ions with two or more negative charges don't bind their last electrons, which only the basis holds in. CCSD(T) is a composite estimate of its basis limit in a vacuum, with ωB97M-V's solvation energy added: Hartree–Fock in quadruple zeta, MP2's correlation extrapolated from triple and quadruple zeta (both by PySCF), and Psi4's DLPNO-CCSD(T) less its local MP2 in triple zeta, with its normal cut-offs, but for a tight one on pairs and looser ones on triples. The bases are jun-cc-pV(n+d)Z for H, B to F and Al to Cl, cc-pwCVnZ for the d block, and aug-cc-pwCVnZ less its highest diffuse shell for the heavier p block, with core potentials from Cu on. The d block's outer cores and the heavier p block's d shells are correlated, and other cores are frozen. On 14 small reactions of ours, the local approximation was 0.014 eV (0.6% of their mean size) from canonical CCSD(T) on average, and at most 0.04 eV (3%), and bound every complex a little too weakly.", "charges_and_bond_orders": "Charges, Wiberg's bond orders (both in intrinsic atomic orbitals) and frontier levels are ωB97M-V's in SMD. Atoms are numbered by their lines in that point's own structure, and angles are in degrees.", "free_energies": "A free energy adds to each method's energy the zero-point and thermal terms of a rigid rotor and harmonic oscillator, with Grimme's free-rotor entropy for soft modes, at 1 mol/L. Each state is the lowest arrangement that was found for it, with no symmetry number or entropy of conformers, so values are for one bond. Changes of conformer and of hydrogen bonds, the moves of protons away from an intermediate's centre or within the reactants' and products' complexes, and a metal's uptake of water are all taken to be fast.", "barriers_and_rates": "The barrier is the largest rise in free energy along the path, from the separate reactants, their complex, or any intermediate that is reached before that rise's top. B3LYP-D4, with estimated thermal terms, judges which minima off the path are so reached. But where such a minimum seemed deep enough to raise the barrier, and its way in lay within about 30 kJ/mol of that top, ωB97M-V at 25 °C settles it for all methods. Every method's barrier is along the path that is lowest by ωB97M-V, which needn't be its own lowest. Rates are Eyring's, with no tunnelling or recrossing. The continuum is that of pure water at 25 °C at every temperature, which is a rough stand-in for a hot or concentrated bath, and its own entropy is counted in the energy. Bringing molecules together costs a gas's entropy here, so a barrier from the separate reactants probably grows too fast with temperature, by roughly 15 kJ/mol in 100 K, and these rates give no reliable activation energy."}, "known_errors": "These calculations missed their check against measurements, in every method. On 31 measured rates of molecules in water, ωB97M-V's barriers are 13 kJ/mol (17%) off on average, which is over a hundredfold in rate. It orders 49 of 53 clearly different pairs of molecules' rates rightly, but its differences are about as far off as the measured ones are large. Against 19 etch rates of Si, Ge and their compounds, each taken as one site's barrier, it's 27 kJ/mol (30%) off, and orders only 16 of 21 clear pairs rightly, so it doesn't predict selectivities. Its 22 activation energies are 30 kJ/mol (51%) too low on average. No molecule tested an oxidation, fluoride's attack on Si, or any bond of Si or Ge but Si–O, and nothing tested HfO₂, ZrO₂, a low-k film or any III–V compound but AlN. For Si–N bonds, ωB97M-V's barriers are 38 kJ/mol (40%) too low on average against six etch rates of silicon nitride, and they wrongly make it faster than silica in dilute HF. In our own tests, three new searches in place of the one, with an earlier and less thorough way of following them up, moved 102 barriers by 4 kJ/mol (6%) on average, 13 of them by over 10, and by at most 26. Converging and vibrating the structures again in a triple-zeta basis on every atom moved 21 smaller cases' barriers by 1.2 kJ/mol (1.4%) on average, and by at most 4. The forces leave out the grid's response. Adding it, on a finer grid, moved 34 structures' free energies by 0.3 kJ/mol on average (0.4% of a typical barrier), and by at most 3.", "separate_reactants": {"about": "The zero of every level is the cluster alone at 1 mol/L, and the etchant together with its waters at 1 mol/L, each in the continuum. The etchant's waters are arranged as in a further search, for forms with fewer hydrogen bonds, whose softer vibrations lower the free energy. ", "cluster": {"centre": "Si2", "centre's_charge": 1.94, "centre's_neighbours": [{"atoms": "Si2–N5", "group": "NH(Si), which leaves", "length_ang": 1.722, "bond_order": 0.71, "charge": -1.24, "hydrogen_bonds_accepted": 0}, {"atoms": "Si2–O1", "group": "OH", "length_ang": 1.631, "bond_order": 0.76, "charge": -0.91, "hydrogen_bonds_accepted": 0, "angle_from_the_leaving_atom": 108}, {"atoms": "Si2–O3", "group": "OH", "length_ang": 1.636, "bond_order": 0.76, "charge": -0.91, "hydrogen_bonds_accepted": 0, "angle_from_the_leaving_atom": 115}, {"atoms": "Si2–O4", "group": "OH", "length_ang": 1.636, "bond_order": 0.74, "charge": -0.91, "hydrogen_bonds_accepted": 0, "angle_from_the_leaving_atom": 101}], "highest_filled_eV": -10.99, "lowest_empty_eV": 0.519}, "etchant_with_its_waters": {"molecules": "HF₂⁻ + 3 H₂O", "highest_filled_eV": -11.33, "imaginary_modes_counted_as_real_per_cm": ["52i"]}}, "mechanism": "associative: the centre takes a new group, and the bond breaks afterwards", "lowest_path_found": [{"point": "the reactants' complex", "molecules": "Si₂H₄NO₃F₃ + HF₂⁻ + 3 H₂O", "free_energy_at_25_C_kJ_per_mol": {"ωB97M-V": 14.6, "PBE0-D3(BJ)": 7.5, "r²SCAN-D4": 2.4, "LC-ωPBE-D3(BJ)": 19.1, "ωB97M-V in C-PCM": 7.7}, "energy_without_thermal_terms_by_ωB97M-V_kJ_per_mol": -66.6, "centre": "Si2", "centre's_charge": 1.9, "centre's_neighbours": [{"atoms": "Si2–N5", "group": "NH(Si), which leaves", "length_ang": 1.73, "bond_order": 0.7, "charge": -1.23, "hydrogen_bonds_accepted": 0}, {"atoms": "Si2–O1", "group": "OH", "length_ang": 1.642, "bond_order": 0.74, "charge": -0.91, "hydrogen_bonds_accepted": 1, "angle_from_the_leaving_atom": 108}, {"atoms": "Si2–O3", "group": "OH", "length_ang": 1.632, "bond_order": 0.76, "charge": -0.94, "hydrogen_bonds_accepted": 0, "angle_from_the_leaving_atom": 105}, {"atoms": "Si2–O4", "group": "OH", "length_ang": 1.628, "bond_order": 0.79, "charge": -0.93, "hydrogen_bonds_accepted": 0, "angle_from_the_leaving_atom": 108}]}, {"point": "saddle 1", "what": "Between the two ends of its descents, Si2–F10 forms and H16 moves from F11 to O3.", "unstable_mode_per_cm": "75i", "that_mode_mostly_changes": ["Si2–F10"], "free_energy_at_25_C_kJ_per_mol": {"ωB97M-V": 82.1, "PBE0-D3(BJ)": 81.7, "r²SCAN-D4": 74.9, "LC-ωPBE-D3(BJ)": 88.0, "ωB97M-V in C-PCM": 81.0}, "energy_without_thermal_terms_by_ωB97M-V_kJ_per_mol": 5.8, "centre": "Si2", "centre's_charge": 1.92, "centre's_neighbours": [{"atoms": "Si2–N5", "group": "NH(Si), which leaves", "length_ang": 1.734, "bond_order": 0.68, "charge": -1.24, "hydrogen_bonds_accepted": 0}, {"atoms": "Si2–O1", "group": "OH", "length_ang": 1.638, "bond_order": 0.76, "charge": -0.93, "hydrogen_bonds_accepted": 0, "angle_from_the_leaving_atom": 113}, {"atoms": "Si2–O3", "group": "OH", "length_ang": 1.646, "bond_order": 0.7, "charge": -0.86, "hydrogen_bonds_accepted": 1, "angle_from_the_leaving_atom": 105}, {"atoms": "Si2–O4", "group": "OH", "length_ang": 1.645, "bond_order": 0.73, "charge": -0.91, "hydrogen_bonds_accepted": 1, "angle_from_the_leaving_atom": 112}, {"atoms": "Si2–F10", "group": "F", "length_ang": 2.617, "bond_order": 0.08, "charge": -0.82, "hydrogen_bonds_accepted": 1, "angle_from_the_leaving_atom": 82}], "other_changing_bonds": [{"atoms": "O3–H16", "length_ang": 1.436, "bond_order": 0.23}, {"atoms": "F11–H16", "length_ang": 1.004, "bond_order": 0.57}]}, {"point": "intermediate 1", "what": "an adduct", "molecules": "Si₂H₅NO₃F₄ + F⁻ + 3 H₂O", "free_energy_at_25_C_kJ_per_mol": {"ωB97M-V": 20.7, "PBE0-D3(BJ)": 22.9, "r²SCAN-D4": 10.5, "LC-ωPBE-D3(BJ)": 27.7, "ωB97M-V in C-PCM": 17.3}, "energy_without_thermal_terms_by_ωB97M-V_kJ_per_mol": -68.4, "centre": "Si2", "centre's_charge": 1.89, "centre's_neighbours": [{"atoms": "Si2–N5", "group": "NH(Si), which leaves", "length_ang": 1.751, "bond_order": 0.68, "charge": -1.22, "hydrogen_bonds_accepted": 0}, {"atoms": "Si2–O1", "group": "OH", "length_ang": 1.683, "bond_order": 0.68, "charge": -0.89, "hydrogen_bonds_accepted": 1, "angle_from_the_leaving_atom": 118}, {"atoms": "Si2–O3", "group": "OH₂", "length_ang": 1.807, "bond_order": 0.47, "charge": -0.77, "hydrogen_bonds_accepted": 0, "angle_from_the_leaving_atom": 93}, {"atoms": "Si2–O4", "group": "OH", "length_ang": 1.667, "bond_order": 0.72, "charge": -0.91, "hydrogen_bonds_accepted": 0, "angle_from_the_leaving_atom": 122}, {"atoms": "Si2–F10", "group": "F", "length_ang": 1.747, "bond_order": 0.46, "charge": -0.64, "hydrogen_bonds_accepted": 0, "angle_from_the_leaving_atom": 88}]}, {"point": "saddle 2", "what": "Between the two ends of its descents, H19 moves from O14 to F11 and H24 moves from O3 to O14.", "unstable_mode_per_cm": "324i", "that_mode_mostly_changes": ["O14–H24", "O3–H24"], "free_energy_at_25_C_kJ_per_mol": {"ωB97M-V": 34.4, "PBE0-D3(BJ)": 33.8, "r²SCAN-D4": 18.2, "LC-ωPBE-D3(BJ)": 40.4, "ωB97M-V in C-PCM": 32.9}, "energy_without_thermal_terms_by_ωB97M-V_kJ_per_mol": -56.8, "centre": "Si2", "centre's_charge": 1.89, "centre's_neighbours": [{"atoms": "Si2–N5", "group": "NH(Si), which leaves", "length_ang": 1.745, "bond_order": 0.7, "charge": -1.23, "hydrogen_bonds_accepted": 0}, {"atoms": "Si2–O1", "group": "OH", "length_ang": 1.681, "bond_order": 0.68, "charge": -0.89, "hydrogen_bonds_accepted": 1, "angle_from_the_leaving_atom": 118}, {"atoms": "Si2–O3", "group": "OH₂", "length_ang": 1.827, "bond_order": 0.45, "charge": -0.76, "hydrogen_bonds_accepted": 0, "angle_from_the_leaving_atom": 90}, {"atoms": "Si2–O4", "group": "OH", "length_ang": 1.669, "bond_order": 0.72, "charge": -0.92, "hydrogen_bonds_accepted": 0, "angle_from_the_leaving_atom": 124}, {"atoms": "Si2–F10", "group": "F", "length_ang": 1.739, "bond_order": 0.46, "charge": -0.64, "hydrogen_bonds_accepted": 0, "angle_from_the_leaving_atom": 89}], "other_changing_bonds": [{"atoms": "O3–H24", "length_ang": 1.141, "bond_order": 0.49}, {"atoms": "F11–H19", "length_ang": 1.458, "bond_order": 0.19}, {"atoms": "O14–H19", "length_ang": 1.029, "bond_order": 0.66}, {"atoms": "O14–H24", "length_ang": 1.285, "bond_order": 0.35}]}, {"point": "intermediate 2", "what": "an adduct", "molecules": "Si₂H₄NO₃F₄⁻ + HF + 3 H₂O", "free_energy_at_25_C_kJ_per_mol": {"ωB97M-V": 21.2, "PBE0-D3(BJ)": 23.1, "r²SCAN-D4": 9.6, "LC-ωPBE-D3(BJ)": 29.2, "ωB97M-V in C-PCM": 18.6}, "energy_without_thermal_terms_by_ωB97M-V_kJ_per_mol": -68.9, "centre": "Si2", "centre's_charge": 1.88, "centre's_neighbours": [{"atoms": "Si2–N5", "group": "NH(Si), which leaves", "length_ang": 1.755, "bond_order": 0.67, "charge": -1.22, "hydrogen_bonds_accepted": 0}, {"atoms": "Si2–O1", "group": "OH", "length_ang": 1.693, "bond_order": 0.66, "charge": -0.9, "hydrogen_bonds_accepted": 1, "angle_from_the_leaving_atom": 119}, {"atoms": "Si2–O3", "group": "OH", "length_ang": 1.742, "bond_order": 0.56, "charge": -0.89, "hydrogen_bonds_accepted": 1, "angle_from_the_leaving_atom": 91}, {"atoms": "Si2–O4", "group": "OH", "length_ang": 1.679, "bond_order": 0.71, "charge": -0.92, "hydrogen_bonds_accepted": 0, "angle_from_the_leaving_atom": 124}, {"atoms": "Si2–F10", "group": "F", "length_ang": 1.791, "bond_order": 0.42, "charge": -0.65, "hydrogen_bonds_accepted": 0, "angle_from_the_leaving_atom": 85}]}, {"point": "saddle 3", "what": "Between the two ends of its descents, H19 moves from F11 to O13 and H23 moves from O13 to N5.", "unstable_mode_per_cm": "1016i", "that_mode_mostly_changes": ["N5–H23", "O13–H23"], "free_energy_at_25_C_kJ_per_mol": {"ωB97M-V": 56.4, "PBE0-D3(BJ)": 51.2, "r²SCAN-D4": 37.8, "LC-ωPBE-D3(BJ)": 58.5, "ωB97M-V in C-PCM": 54.6}, "energy_without_thermal_terms_by_ωB97M-V_kJ_per_mol": -27.1, "centre": "Si2", "centre's_charge": 1.9, "centre's_neighbours": [{"atoms": "Si2–N5", "group": "NH(Si), which leaves", "length_ang": 1.929, "bond_order": 0.45, "charge": -1.1, "hydrogen_bonds_accepted": 1}, {"atoms": "Si2–O1", "group": "OH", "length_ang": 1.679, "bond_order": 0.68, "charge": -0.89, "hydrogen_bonds_accepted": 1, "angle_from_the_leaving_atom": 89}, {"atoms": "Si2–O3", "group": "OH", "length_ang": 1.675, "bond_order": 0.69, "charge": -0.9, "hydrogen_bonds_accepted": 0, "angle_from_the_leaving_atom": 85}, {"atoms": "Si2–O4", "group": "OH", "length_ang": 1.675, "bond_order": 0.69, "charge": -0.89, "hydrogen_bonds_accepted": 1, "angle_from_the_leaving_atom": 89}, {"atoms": "Si2–F10", "group": "F", "length_ang": 1.715, "bond_order": 0.51, "charge": -0.65, "hydrogen_bonds_accepted": 0, "angle_from_the_leaving_atom": 177}], "other_changing_bonds": [{"atoms": "N5–H23", "length_ang": 1.301, "bond_order": 0.41}, {"atoms": "F11–H19", "length_ang": 1.297, "bond_order": 0.28}, {"atoms": "O13–H19", "length_ang": 1.09, "bond_order": 0.56}, {"atoms": "O13–H23", "length_ang": 1.216, "bond_order": 0.42}]}, {"point": "intermediate 3", "what": "an adduct", "molecules": "Si₂H₅NO₃F₄ + F⁻ + 3 H₂O", "free_energy_at_25_C_kJ_per_mol": {"ωB97M-V": 23.1, "PBE0-D3(BJ)": 27.2, "r²SCAN-D4": 13.9, "LC-ωPBE-D3(BJ)": 32.0, "ωB97M-V in C-PCM": 23.0}, "energy_without_thermal_terms_by_ωB97M-V_kJ_per_mol": -68.0, "centre": "Si2", "centre's_charge": 1.91, "centre's_neighbours": [{"atoms": "Si2–N5", "group": "NH₂(Si), which leaves", "length_ang": 2.107, "bond_order": 0.32, "charge": -1.02, "hydrogen_bonds_accepted": 0}, {"atoms": "Si2–O1", "group": "OH", "length_ang": 1.662, "bond_order": 0.72, "charge": -0.92, "hydrogen_bonds_accepted": 0, "angle_from_the_leaving_atom": 84}, {"atoms": "Si2–O3", "group": "OH", "length_ang": 1.675, "bond_order": 0.67, "charge": -0.89, "hydrogen_bonds_accepted": 1, "angle_from_the_leaving_atom": 82}, {"atoms": "Si2–O4", "group": "OH", "length_ang": 1.643, "bond_order": 0.76, "charge": -0.94, "hydrogen_bonds_accepted": 0, "angle_from_the_leaving_atom": 89}, {"atoms": "Si2–F10", "group": "F", "length_ang": 1.681, "bond_order": 0.54, "charge": -0.63, "hydrogen_bonds_accepted": 0, "angle_from_the_leaving_atom": 176}]}, {"point": "saddle 4", "what": "Between the two ends of its descents, Si2–N5 breaks.", "unstable_mode_per_cm": "98i", "that_mode_mostly_changes": ["Si2–N5"], "free_energy_at_25_C_kJ_per_mol": {"ωB97M-V": 24.4, "PBE0-D3(BJ)": 30.7, "r²SCAN-D4": 16.2, "LC-ωPBE-D3(BJ)": 35.2, "ωB97M-V in C-PCM": 26.0}, "energy_without_thermal_terms_by_ωB97M-V_kJ_per_mol": -62.9, "centre": "Si2", "centre's_charge": 1.94, "centre's_neighbours": [{"atoms": "Si2–N5", "group": "NH₂(Si), which leaves", "length_ang": 2.289, "bond_order": 0.23, "charge": -1.02, "hydrogen_bonds_accepted": 0}, {"atoms": "Si2–O1", "group": "OH", "length_ang": 1.627, "bond_order": 0.78, "charge": -0.94, "hydrogen_bonds_accepted": 0, "angle_from_the_leaving_atom": 87}, {"atoms": "Si2–O3", "group": "OH", "length_ang": 1.657, "bond_order": 0.7, "charge": -0.89, "hydrogen_bonds_accepted": 1, "angle_from_the_leaving_atom": 83}, {"atoms": "Si2–O4", "group": "OH", "length_ang": 1.657, "bond_order": 0.71, "charge": -0.9, "hydrogen_bonds_accepted": 0, "angle_from_the_leaving_atom": 79}, {"atoms": "Si2–F10", "group": "F", "length_ang": 1.664, "bond_order": 0.56, "charge": -0.62, "hydrogen_bonds_accepted": 0, "angle_from_the_leaving_atom": 175}]}, {"point": "the products' complex", "molecules": "SiH₃O₃F + SiH₂NF₃ + F⁻ + 3 H₂O", "free_energy_at_25_C_kJ_per_mol": {"ωB97M-V": -11.4, "PBE0-D3(BJ)": -14.3, "r²SCAN-D4": -26.4, "LC-ωPBE-D3(BJ)": -1.3, "ωB97M-V in C-PCM": -19.5}, "energy_without_thermal_terms_by_ωB97M-V_kJ_per_mol": -97.0, "centre": "Si2", "centre's_charge": 1.98, "centre's_neighbours": [{"atoms": "Si2–N5", "group": "NH₂(Si), which leaves", "length_ang": 3.671, "bond_order": 0, "charge": -1.06, "hydrogen_bonds_accepted": 1}, {"atoms": "Si2–O1", "group": "OH", "length_ang": 1.625, "bond_order": 0.78, "charge": -0.94, "hydrogen_bonds_accepted": 0}, {"atoms": "Si2–O3", "group": "OH", "length_ang": 1.615, "bond_order": 0.79, "charge": -0.95, "hydrogen_bonds_accepted": 0}, {"atoms": "Si2–O4", "group": "OH", "length_ang": 1.629, "bond_order": 0.77, "charge": -0.94, "hydrogen_bonds_accepted": 0}, {"atoms": "Si2–F10", "group": "F", "length_ang": 1.614, "bond_order": 0.61, "charge": -0.59, "hydrogen_bonds_accepted": 0}]}], "barrier": {"at_25_C_kJ_per_mol": {"ωB97M-V": 82.1, "PBE0-D3(BJ)": 81.7, "r²SCAN-D4": 74.9, "LC-ωPBE-D3(BJ)": 88.0, "ωB97M-V in C-PCM": 81.0}, "range_over_the_methods_kJ_per_mol": 13.1, "that_range_as_percent_of_ωB97M-V's_barrier": 16, "by_ωB97M-V_it_runs": "from the separate reactants to saddle 1", "its_parts_by_ωB97M-V_kJ_per_mol": {"energy_in_a_vacuum": -48.8, "the_continuum": 54.5, "zero_point_energy": 13.0, "thermal_enthalpy": -5.1, "minus_T_times_entropy": 68.3}, "the_same_rise_by_the_structures'_B3LYP-D4_kJ_per_mol": 76.5}, "rates": [{"celsius": 25, "barrier_by_ωB97M-V_kJ_per_mol": 82.1, "log10_of_the_rate_per_second_with_1_mol_per_L_of_etchant": {"ωB97M-V": -1.6, "PBE0-D3(BJ)": -1.5, "r²SCAN-D4": -0.3, "LC-ωPBE-D3(BJ)": -2.6, "ωB97M-V in C-PCM": -1.4}, "log10_of_the_dilute_rate_constant_from_the_separate_reactants_by_ωB97M-V_L_per_mol_s": -1.6}, {"celsius": 80, "barrier_by_ωB97M-V_kJ_per_mol": 94.4, "log10_of_the_rate_per_second_with_1_mol_per_L_of_etchant": {"ωB97M-V": -1.1, "PBE0-D3(BJ)": -1.0, "r²SCAN-D4": 0.0, "LC-ωPBE-D3(BJ)": -2.0, "ωB97M-V in C-PCM": -0.9}}], "net_reaction": {"about": "That bond's reaction with the neutral reagent, between separate molecules in the continuum with no explicit water, each at 1 mol/L but for water, which is pure. Against eight measured equilibria, ωB97M-V's net reactions are 28 kJ/mol (109%) too favourable for the four in which HF replaces a borate's OH, and 6 (47%) off on average for the rest. Against the NBS tables (Wagman et al., J. Phys. Chem. Ref. Data 11, Suppl. 2, 1982), ωB97M-V in SMD hydrates a lone HF 14 kJ/mol (43%) too weakly, and a water 4 kJ/mol (16%) too strongly, which by itself makes the side with HF too high.", "smiles": "F + O[Si](O)(O)N[Si](F)(F)F >> N[Si](F)(F)F + O[Si](O)(O)F", "free_energy_at_25_C_kJ_per_mol": {"ωB97M-V": -78.7, "PBE0-D3(BJ)": -75.7, "r²SCAN-D4": -83.1, "LC-ωPBE-D3(BJ)": -75.3, "CCSD(T)": -79.1, "ωB97M-V in C-PCM": -79.3}, "energy_without_thermal_terms_by_ωB97M-V_kJ_per_mol": -66.1}, "other_saddles_or_held_points": {"about": "These are the structures' own B3LYP-D4 energies, with no thermal terms, above the reactants' complex. None is on the paths above.", "list": [{"between": ["the reactants' complex", "a side reaction's product"], "is_a_saddle": true, "energy_kJ_per_mol": 42.1, "changing_bonds_ang": ["O–Si 2.88", "Si–F 2.22"]}, {"between": ["the products' complex", "intermediate 2"], "is_a_saddle": true, "energy_kJ_per_mol": 59.5, "changing_bonds_ang": ["Si–N 1.98", "N–H 1.35", "F–H 1.44", "O–H 1.03", "O–H 1.18"]}, {"between": ["the reactants' complex", "intermediate 3"], "is_a_saddle": true, "energy_kJ_per_mol": 88.9, "changing_bonds_ang": ["Si–F 2.37", "N–H 1.62", "F–H 0.99"]}]}, "starts_in_the_search": 9210, "series": ["Si(OH)₃ bound to N, in which what changes is the group that leaves", "Si(OH)₃–NHSiF₃ with each etchant"], "structures_ang": {"the separate cluster": ["O -2.214 -0.856 0.028", "Si -0.691 -0.526 0.511", "O -0.773 -0.375 2.138", "O 0.440 -1.610 0.039", "N -0.177 0.887 -0.328", "Si 1.222 1.124 -1.213", "F 1.352 0.213 -2.513", "F 2.561 0.841 -0.400", "F 1.304 2.630 -1.719", "H -2.801 -1.369 0.605", "H 0.039 -0.198 2.639", "H 0.555 -2.449 0.509", "H -0.816 1.686 -0.296"], "the reactants' complex": ["O 0.783 0.381 -0.925", "Si -0.118 1.074 0.262", "O -0.976 -0.043 1.087", "O -1.065 2.261 -0.325", "N 0.961 1.770 1.422", "Si 1.235 1.245 2.982", "F -0.003 1.401 3.975", "F 1.627 -0.296 3.093", "F 2.427 2.065 3.647", "F -1.420 -2.590 -2.050", "F -0.655 -0.564 -2.876", "O 2.215 -1.841 -0.021", "O -2.274 1.538 -2.627", "O -0.423 -2.590 0.525", "H -1.083 -1.677 -2.437", "H -0.798 -1.012 0.909", "H -1.566 2.064 -1.164", "H 1.498 2.588 1.126", "H -1.757 0.716 -2.811", "H 2.695 -1.585 0.781", "H 1.836 -1.001 -0.366", "H -3.186 1.240 -2.492", "H 0.293 0.022 -1.716", "H -0.792 -2.685 -0.378", "H 0.546 -2.480 0.382"], "saddle 1": ["O 1.484 0.987 -2.349", "Si 0.215 0.839 -1.324", "O 0.819 0.615 0.190", "O -0.696 2.203 -1.205", "N -0.749 -0.565 -1.650", "Si -1.128 -1.861 -0.676", "F -2.095 -2.873 -1.432", "F -1.862 -1.481 0.688", "F 0.129 -2.718 -0.199", "F -0.694 1.549 -3.674", "F -0.232 0.896 2.372", "O 1.074 -1.584 3.025", "O -2.503 2.180 0.980", "O 2.687 -1.025 0.877", "H 1.091 1.226 -3.220", "H 0.186 0.817 1.463", "H -1.008 2.359 -2.133", "H -1.180 -0.547 -2.578", "H 1.615 0.011 0.375", "H 0.501 -0.797 2.949", "H 0.489 -2.334 2.835", "H -1.907 1.768 1.628", "H -1.948 2.249 0.174", "H 3.503 -0.601 1.185", "H 2.212 -1.313 1.698"], "intermediate 1": ["O 1.345 1.065 -1.627", "Si -0.187 1.202 -0.946", "O 0.592 1.556 0.645", "O -0.939 2.686 -0.834", "N -0.947 -0.258 -0.349", "Si -1.853 -1.302 -1.276", "F -3.217 -0.733 -1.884", "F -2.319 -2.540 -0.373", "F -1.114 -1.984 -2.519", "F -0.939 0.883 -2.491", "F -0.795 1.760 2.552", "O 2.451 -1.432 -0.913", "O -0.429 -0.849 2.669", "O 2.122 -0.404 1.645", "H 1.324 0.961 -2.591", "H -0.076 1.701 1.524", "H -1.547 2.871 -1.563", "H -0.802 -0.534 0.626", "H 1.265 0.885 0.956", "H 1.786 -2.090 -1.167", "H 2.091 -0.576 -1.236", "H -0.733 -1.285 3.478", "H -0.642 0.114 2.775", "H 1.311 -0.760 2.073", "H 2.252 -0.936 0.826"], "saddle 2": ["O 0.369 2.185 0.000", "Si -1.078 1.371 -0.260", "O -1.175 0.965 1.519", "O -2.504 2.217 -0.063", "N -1.004 -0.328 -0.648", "Si -0.892 -0.931 -2.197", "F -0.821 -2.530 -2.151", "F 0.383 -0.507 -3.063", "F -2.135 -0.632 -3.157", "F -1.042 1.722 -1.963", "F -0.037 -2.425 1.154", "O 2.466 0.491 0.915", "O 2.010 -1.933 -0.363", "O 0.488 -0.455 2.564", "H 0.721 2.606 -0.799", "H -1.411 1.706 2.098", "H -2.812 2.655 -0.869", "H -0.864 -1.028 0.095", "H 0.289 -1.327 2.057", "H 2.376 -0.333 0.378", "H 1.802 1.111 0.544", "H 2.699 -2.593 -0.196", "H 1.238 -2.205 0.213", "H -0.391 0.324 2.044", "H 1.326 -0.124 2.150"], "intermediate 2": ["O 0.349 2.220 0.003", "Si -1.127 1.421 -0.206", "O -1.288 1.071 1.493", "O -2.518 2.360 -0.211", "N -1.107 -0.291 -0.597", "Si -0.917 -0.896 -2.136", "F -0.898 -2.500 -2.060", "F 0.426 -0.542 -2.926", "F -2.088 -0.599 -3.186", "F -0.981 1.671 -1.974", "F 0.146 -2.566 1.412", "O 2.385 0.512 0.921", "O 2.072 -1.919 -0.434", "O 0.493 -0.527 2.555", "H 0.693 2.596 -0.821", "H -1.432 1.852 2.045", "H -2.719 2.744 -1.077", "H -1.134 -0.969 0.164", "H 0.291 -1.639 1.967", "H 2.349 -0.284 0.342", "H 1.721 1.135 0.546", "H 2.830 -2.514 -0.330", "H 1.390 -2.267 0.181", "H -0.237 0.087 2.224", "H 1.301 -0.156 2.105"], "saddle 3": ["O 0.838 0.860 1.946", "Si 1.482 0.110 0.588", "O 2.376 0.984 -0.527", "O 1.025 -1.474 0.294", "N -0.048 0.706 -0.424", "Si 0.037 2.277 -1.064", "F -1.443 2.836 -1.289", "F 0.714 2.332 -2.500", "F 0.737 3.390 -0.169", "F 2.891 -0.376 1.437", "F -2.607 -1.866 -1.606", "O -1.665 -2.122 0.851", "O -0.579 -0.841 -2.334", "O -1.871 0.130 2.500", "H 1.386 0.773 2.740", "H 3.327 1.040 -0.359", "H 1.619 -2.133 0.684", "H -0.908 0.581 0.122", "H -1.505 -1.331 -2.031", "H -2.090 -2.039 -0.041", "H -0.713 -1.976 0.668", "H 0.099 -1.531 -2.412", "H -0.266 -0.109 -1.415", "H -1.885 -0.672 1.926", "H -0.949 0.450 2.418"], "intermediate 3": ["O 0.190 -0.191 2.560", "Si 1.228 -0.329 1.270", "O 2.072 1.009 0.718", "O 1.122 -1.633 0.276", "N -0.348 0.580 0.208", "Si -0.441 2.282 0.340", "F -0.013 2.842 1.758", "F -1.941 2.779 0.149", "F 0.405 3.022 -0.774", "F 2.500 -0.941 2.184", "F 0.161 -0.907 -2.039", "O -2.305 -1.720 -1.934", "O 2.331 0.660 -2.230", "O -2.766 -0.887 0.634", "H 0.564 -0.494 3.401", "H 2.969 1.106 1.074", "H 0.736 -1.486 -0.627", "H -1.230 0.106 0.507", "H 2.384 0.891 -1.284", "H -2.319 -2.676 -2.087", "H -1.349 -1.450 -2.029", "H 1.541 0.070 -2.272", "H -0.215 0.268 -0.780", "H -2.618 -1.625 1.245", "H -2.659 -1.277 -0.271"], "saddle 4": ["O -2.156 -1.404 0.207", "Si -1.944 -0.059 1.099", "O -0.669 -0.009 2.157", "O -2.549 1.376 0.531", "N -0.336 0.543 -0.416", "Si 0.102 2.188 -0.319", "F -0.799 3.083 -1.270", "F 1.605 2.436 -0.783", "F 0.025 2.808 1.137", "F -3.143 -0.351 2.214", "F 1.847 -1.196 -0.423", "O -0.145 -2.768 -0.914", "O 2.136 0.205 1.818", "O 2.684 -0.107 -2.653", "H -1.401 -1.861 -0.256", "H -0.907 -0.193 3.079", "H -3.349 1.692 0.978", "H -0.812 0.343 -1.302", "H 2.163 -0.358 1.007", "H 0.677 -2.222 -0.756", "H -0.217 -2.850 -1.877", "H 1.194 0.163 2.075", "H 0.477 -0.108 -0.368", "H 3.127 -0.805 -3.155", "H 2.390 -0.547 -1.811"], "the products' complex": ["O 2.085 1.994 0.510", "Si 0.894 1.815 -0.581", "O -0.596 1.743 0.036", "O 1.208 0.565 -1.579", "N -1.175 -0.903 -1.927", "Si -2.438 0.171 -2.159", "F -3.482 -0.332 -3.257", "F -3.266 0.434 -0.828", "F -1.985 1.597 -2.707", "F 0.959 3.164 -1.464", "F -0.914 0.339 2.084", "O -0.773 -1.931 0.722", "O 2.042 -2.017 0.961", "O 1.617 0.238 2.497", "H 2.045 1.389 1.298", "H -0.766 1.185 0.871", "H 0.421 0.013 -1.818", "H -1.059 -1.324 -0.982", "H 2.007 -1.256 1.587", "H -0.895 -1.108 1.260", "H 0.197 -2.082 0.757", "H 2.379 -2.758 1.486", "H -1.003 -1.596 -2.657", "H 0.614 0.270 2.475", "H 1.885 0.391 3.415"]}, "run_times": ["search by a learned potential (OrbMol-v2) plus a model of solvation (25 atoms): 819 s on 32 vCPUs (AMD EPYC).", "convergence of saddles, with the descents to their ends, by B3LYP-D4 in C-PCM water, in PySCF, 7 runs (25 atoms): 251 to 1,753 s each on 8 vCPUs (AMD EPYC, Intel Xeon).", "relaxation of the lowest candidates by B3LYP-D4 in C-PCM water, in PySCF, 6 runs (25 atoms): 56 to 650 s each on 8 vCPUs (AMD EPYC, Intel Xeon).", "vibrations by B3LYP-D4 in C-PCM water, in PySCF, 10 runs (13 to 25 atoms): 171 to 1,315 s each on 16 vCPUs (AMD EPYC, Intel Xeon).", "def2-TZVPD single points in PySCF, in four functionals in SMD water, and in ωB97M-V also in C-PCM and a vacuum, 11 runs (25 atoms): 500 to 738 s each on 8 vCPUs (AMD EPYC, Intel Xeon).", "search by a learned potential (OrbMol-v2) plus a model of solvation, 2 runs (12 to 13 atoms): 114 to 333 s each on 16 vCPUs (AMD EPYC).", "relaxation of the lowest candidates by B3LYP-D4 in C-PCM water, in PySCF, 5 runs (2 to 13 atoms): 12 to 199 s each on 4 vCPUs (AMD EPYC).", "vibrations by B3LYP-D4 in C-PCM water, in PySCF, 4 runs (2 to 12 atoms): 7 to 189 s each on 4 vCPUs (AMD EPYC).", "search by a learned potential (OrbMol-v2) plus a model of solvation, 3 runs (2 to 8 atoms): 11 to 142 s each on 4 vCPUs (AMD EPYC).", "def2-TZVPD single points in PySCF, in four functionals in SMD water, and in ωB97M-V also in C-PCM and a vacuum, 5 runs (2 to 13 atoms): 11 to 250 s each on 4 vCPUs (AMD EPYC, Intel Xeon)."]}